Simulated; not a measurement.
{"formula": "SnO2", "space_group": "P4_2/mnm", "property": "phonon-limited carrier mobility", "of": {"carriers": "holes"}, "method": {"name": "Iterated Boltzmann equation with all phonons and electron–phonon matrix elements in PBEsol at the structure given, dipoles and quadrupoles included, on bands that our own script fitted to HSE06's, without spin–orbit coupling", "program": "ABINIT 10.8.3, and our DFT code for HSE06's bands", "known_error": "It leaves out defects, dopants, polarons and two-phonon scattering, and in our tests ten mobilities of crystals without oxygen came out 0.7 to 3.2 times those measured, and those of KTaO₃'s and anatase's electrons, which lie in bands of d states, five and eight times."}, "notes": ["The conductivity mass is the harmonic mean over three axes.", "Values without an axis are means over directions.", "The acoustic phonons' share is that of the resistivity's mean over directions, on the coarser mesh of wavevectors.", "The remaining notes are on the crystal's structure and ground state.", "The gap of an oxide of Zn, Cd, In or tetravalent Sn in r²SCAN is often half the real one."], "caution": "Some of these results are doubtful; see the notes after them.", "structure": {"cell": {"a": 4.76, "c": 3.201}, "sites": [["Sn", "2a", 0, 0, 0], ["O", "4f", 0.3059, 0.3059, 0]], "relaxed_in": "r²SCAN", "starting_structure": "a calculated one from the Materials Project"}, "values": {"drift_mobility_300K_cm2_per_V_s": 20, "drift_mobility_by_axis_300K_cm2_per_V_s": {"a": 20, "c": 20}, "weighted_mobility_300K_cm2_per_V_s": 36, "diffusion_coefficient_300K_cm2_per_s": 0.52, "momentum_relaxation_time_300K_fs": 18, "acoustic_branches_share_of_resistance_to_nearest_5_percent": 5, "conductivity_mass_300K_in_electron_masses": 1.6, "conductivity_mass_by_axis_300K_in_electron_masses": {"a": 1.4, "c": 1.9}, "density_of_states_mass_of_all_valleys_300K_in_electron_masses": 1.5, "effective_density_of_states_300K_1e19_per_cm3": 4.5, "modelled_seebeck_coefficient_at_1e18_per_cm3_300K_microvolt_per_K": 490, "modelled_highest_power_factor_300K_microwatt_per_cm_K2": 3.9, "electronic_permittivity": 4.0, "static_permittivity": 11.9, "highest_phonon_energy_meV": 92}, "measured": ["The measured static permittivity is 9.58, along c, from infrared spectra, on a single crystal (quoted by Wang et al., arXiv:2401.12158, 2024).", "The measured static permittivity is 13.5, in the basal plane, from infrared spectra, on a single crystal (quoted by Wang et al., arXiv:2401.12158, 2024).", "The measured electronic permittivity is 4.17, along c, on a single crystal (quoted by Wang et al., arXiv:2401.12158, 2024).", "The measured electronic permittivity is 3.79, in the basal plane, on a single crystal (quoted by Wang et al., arXiv:2401.12158, 2024).", "A static permittivity can change greatly with temperature where a phonon is soft."], "ground_state": {"method": "r²SCAN", "program": "our DFT code", "energy_above_hull_meV_per_atom": 0, "magnetic_order": "none"}, "notes_on_the_results": {"notes": ["The holes lie in one valley at Γ. The band's next maximum is 0.51 eV further from the gap, in two valleys at R.", "The permittivities are PBEsol's, with its gap widened by 1.92 eV, as much as HSE06 widens it between PBEsol's edges. 1/ε∞ − 1/ε₀, together with the polar phonons' energy, sets how strongly those of long wavelength scatter. At shorter wavelengths the scattering keeps more of PBEsol's own screening.", "The Seebeck coefficient and the power factor are from a model with these carriers alone, in which the conductivity is a power of the energy, fitted to the Boltzmann equation's solution. The power factor is the highest within the doping that the model covers, at about 5 × 10¹⁹ per cm³. The model leaves out scattering by dopants, screening by their carriers, and phonon drag. In our tests on 19 samples of seven crystals, within the doping that it covers, it gave 0.3 to 1.4 times the measured Seebeck coefficients, and typically 0.8 times. It gave 1.2 to 6 times four measured power factors. With a third as many wavevectors the power factor is 15% higher.", "With PBEsol's own bands (conductivity mass 1.6 mₑ) and electronic permittivity (4.8), the mobility would be about the same. With a third as many wavevectors for the carriers, the mobility is 10% higher, so a finer mesh would probably lower it further.", "The remaining notes are on the crystal's structure and ground state.", "The crystal's relaxation began in space group Pnnm with 6 atoms in the primitive cell, and ended within 0.03 Å of the higher symmetry of space group P4_2/mnm."]}, "run_times": {"this_property": ["ABINIT, PBEsol search for band valleys with its ground state (6 atoms): 2.4 min on 32 vCPUs (AMD EPYC).", "ABINIT, PBEsol DFPT electron–phonon coupling with its ground state and iterative Boltzmann mobilities (6 atoms, 80-point q-mesh, k-meshes up to 26×26×34 near the band edge): 56 min on 60 vCPUs (Intel Xeon)."]}}